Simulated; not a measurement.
{"formula": "Ba2PdPt3Sb4", "space_group": "P-4m2", "property": "band gap", "method": {"name": "HSE06, without phonons or spin–orbit coupling", "program": "dft", "known_error": "In our tests HSE06 closed several narrow gaps, of up to 0.3 eV, and an optical one of 0.75 eV. A zero can also be false where the real crystal has a lower symmetry."}, "values": {"band_gap_eV": 0.0, "band_gap_with_spin_orbit_eV": null}, "structure": {"cell": {"a": 4.788, "c": 10.625}, "sites": [["Ba", "2g", 0, 0.5, 0.2444], ["Pd", "1a", 0, 0, 0], ["Pt", "1b", 0.5, 0.5, 0], ["Pt", "2g", 0, 0.5, 0.6187], ["Sb", "1c", 0.5, 0.5, 0.5], ["Sb", "1d", 0, 0, 0.5], ["Sb", "2g", 0, 0.5, 0.8758]], "relaxed_in": "r²SCAN", "starting_structure": "a calculated one from the Alexandria database"}, "ground_state": {"method": "r²SCAN", "program": "dft", "energy_above_hull_meV_per_atom": 0, "band_gap_eV": 0.0, "band_gap_with_spin_orbit_eV": 0.0, "magnetic_order": "none"}, "notes_on_the_results": {"notes": ["HSE06 with spin–orbit coupling wasn't run, since so plain a metal would have no gap with it either."]}, "run_times": {"this_property": ["HSE06 single point with band energies (10 atoms, 64 k-points, bands at 4 k-points): 40 s on 16 vCPUs (AMD EPYC)."]}}